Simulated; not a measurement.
{"formula": "Bi4SiTe7", "space_group": "P-3m1", "property": "point defect", "of": {"defect": "Te vacancy", "site": ["Te", "2c", 0, 0, 0.2217]}, "method": {"name": "r²SCAN+rVV10 supercell at one k-point, searched from several starting structures in PBEsol, corrected for its size, and set against HSE06's band edges", "program": "VASP 6.6.1, with our DFT code for the band edges and the permittivity, and pydefect 0.10.1 for the correction", "known_error": "Seven anion vacancies' levels were 0.6 eV from measured ones on average; formation energies were 0.5 eV off for Schottky and Frenkel pairs, nearly all in halides, and a like calculation of neutral oxygen vacancies was 0.8 eV off."}, "notes": ["Only the nearest neighbours are listed, so longer bonds may be left out.", "The remaining notes are on the crystal's structure and ground state.", "Without spin–orbit coupling, the gap in r²SCAN+rVV10 of a compound of Pb, Bi or Po can be far wider than the real one, as it is in PbTe and Bi₂Te₃.", "With spin–orbit coupling a gap in r²SCAN+rVV10 is usually too narrow, so it needn't be nearer the real one than the gap without."], "caution": "Some of these results are doubtful; see the notes after them.", "structure": {"cell": {"a": 4.336, "c": 24.426}, "sites": [["Bi", "2d", "1/3", "2/3", 0.1502], ["Bi", "2d", "1/3", "2/3", 0.4154], ["Si", "1a", 0, 0, 0], ["Te", "1b", 0, 0, 0.5], ["Te", "2c", 0, 0, 0.2217], ["Te", "2d", "1/3", "2/3", 0.6559], ["Te", "2d", "1/3", "2/3", 0.936]], "relaxed_in": "r²SCAN+rVV10", "starting_structure": "a calculated one from the Alexandria database"}, "values": {"host_band_gap_eV": 0.92, "stable_charges": [2, 0, -2], "further_charges_may_be_stable": true, "transition_levels": [{"charges": "+2/0", "above_valence_band_eV": 0.43, "below_conduction_band_eV": 0.49}, {"charges": "0/-2", "above_valence_band_eV": 0.58, "below_conduction_band_eV": 0.34}], "formation_energy_with_fermi_level_at_valence_band_top_eV": {"+2": 0.23, "+1": 1.01, "0": 1.09, "-2": 2.24}, "formation_energy_with_fermi_level_in_mid_gap_eV": 1.09, "growth_for_these_energies": {"favours_the_defect": "most", "chemical_potentials_from_elements_at_0_K_eV": {"Te": -0.29}, "in_equilibrium_with": ["the phases into which the crystal would decompose, in its place", "elemental Si", "solid Bi₂Te₃ from the Materials Project", "solid BiSiTe₃ from OQMD"]}}, "ground_state": {"method": "r²SCAN+rVV10", "program": "our DFT code", "energy_above_hull_meV_per_atom": 76, "magnetic_order": "none"}, "notes_on_the_results": {"notes": ["By its imaginary polar vibration the perfect crystal would distort at 0 K, and these numbers are for the undistorted form.", "Charges from +2 to −2 were calculated, in a supercell of 84 atoms whose images lie 11.5 Å apart. There, at one mean-value k-point, away from Γ, VASP relaxed 18 defect structures with PBEsol, and then, with r²SCAN+rVV10, the best at each charge that the defect held. A relaxation stops, often at its first step in the second functional, once it is predicted to gain under 4 meV more in the first or 8 meV in the second, and that gain is counted. One that runs out of steps may have up to 50 meV left. The size correction (after Kumagai and Oba) uses a static permittivity taken as 29 to over 200 by axis. In our DFT code's perturbation theory with r²SCAN a polar vibration is imaginary, at 25i cm⁻¹, so the crystal has no static permittivity of its own, and that vibration is taken as real and very soft. Of three sites it is on the one that is lowest at a charge of 0, by 0.61 and 0.68 eV in PBEsol. Its other charges were started only there, and on another site its levels may differ. Of the four sites that Te has, only three were calculated.", "Aligned by the mean electrostatic potential, HSE06's valence-band top lies 0.15 eV below r²SCAN+rVV10's, and its conduction-band bottom 0.02 eV above r²SCAN+rVV10's, whose gap is 0.75 eV with the supercell's settings. Spin–orbit coupling is left out, and may narrow that gap by up to about 1 eV. Unless it is said below, a deep level stays put while those edges move, so its depth changes by that edge's shift.", "The level (+2/0) takes more than one electron at once (negative U), and there the charge +1 lies 0.35 eV higher. The level (0/−2) is where those two charges cross, but the charge −1 may be stable between them, since its hole might trap itself in so polar a crystal, and no distortion that would trap it was calculated. The charge of 0 may not be stable at all, since the state at a charge of −1 may lie lower.", "At a charge of 0, its 3 nearest Bi (at first 3.05 Å away) move by up to 0.1 Å outwards and 0.4 Å inwards. At a charge of +2, its 3 nearest Bi (at first 3.05 Å away) move about 0.2 Å outwards. At a charge of −2, one Bi atom nearby moves 1.0 Å towards the site, and then has 4 Te at 3.12 to 3.47 Å and 2 Bi at 3.19 to 3.27 Å.", "These energies put the crystal 76 meV per atom above its competing phases of other formulas, so it is taken as level with them, which narrows the chemical potentials' range or fixes them.", "These further numbers aren't settled. A state at a charge of −1 isn't counted, since a carrier might trap itself more deeply. If it is counted, then by r²SCAN+rVV10's own states, at +2, +1, 0, −1 and −2, the metastable (−1/−2) lies 0.44 eV above the valence-band top. A carrier in a wide orbital is counted from its band edge there, and moves with it from r²SCAN to HSE06. The energy of so spread an electron depends on the cell. At its one k-point, the perfect crystal's lowest empty level lies 0.20 eV above the conduction-band bottom.", "No growth is in equilibrium with so unstable a crystal. Its own atoms' chemical potentials are on average 0.08 eV higher than those that are used, and one element's may be many times that, which would shift the formation energies, but not the levels.", "The remaining notes are on the crystal's structure and ground state.", "Spin–orbit coupling takes the ground state's density of states at the Fermi level from 0.00 to 0.02 per eV per atom."]}, "run_times": {"this_property": ["Our DFT code, r²SCAN single point, 2 runs (12 atoms): 9 s (27 k-points) and 14 s (144 k-points) on 4 vCPUs (AMD EPYC).", "Our DFT code, r²SCAN single point with band energies (12 atoms, 98 k-points, bands at 39 k-points): 12 s on 16 vCPUs (AMD EPYC).", "Our DFT code, r²SCAN single point with band energies (12 atoms, 98 k-points, bands at 3 k-points): 13 s on 4 vCPUs (AMD EPYC).", "Our DFT code, HSE06 single point with band energies (12 atoms, 36 k-points, bands at 4 k-points): 2.1 min on 16 vCPUs (AMD EPYC).", "Our DFT code, r²SCAN single point with band energies (12 atoms, 98 k-points, bands at 4 k-points): 16 s on 4 vCPUs (AMD EPYC).", "Our DFT code, r²SCAN DFPT Γ-point phonons, permittivity and Born charges with their ground state (12 atoms, 144 k-points, 288-point k-mesh for the density and further k-points of its own for the field's response): 2.6 min on 16 vCPUs (AMD EPYC).", "Our DFT code, r²SCAN DFPT Γ-point phonons with their ground state (12 atoms, 441 k-points): 3.4 min on 16 vCPUs (AMD EPYC).", "pydefect, finite-size charge corrections, 16 runs: 2 to 4 s each on 4 vCPUs, summing to 52 s.", "Its runs, timed or not, include those on the perfect crystal, and any on an element, but not those behind its hull of competing phases."]}}